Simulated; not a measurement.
{"material": "Co(0001) on CaTiO₃(100) (orthorhombic perovskite structure)", "family": "metal films on oxides and halides", "design": {"metal": "Co(0001)", "substrate": "CaTiO3(100)"}, "interface": "Co(0001) on CaTiO₃(100) (orthorhombic perovskite structure)", "metal_structure": "hcp", "model": "A clean film on a clean face, at 0 K. It is strained to a common cell with at least six of its atoms to a layer, and never to a smaller one or a multiple of that, even where the two lattices match, so it usually meets the face at many different sites. The work of adhesion is the work to part them, or twice the metal's surface energy if that is less. The contact angle follows from it by the Young–Dupré equation.", "method": "r²SCAN+rVV10 with PAW at 450 eV, in the DFT code. The learned potential PET-MAD searched for the face's reconstruction and the film's placing, and DFT relaxed the lowest that it found, with the ceramic's lower half held and the film's outer layers rigid. There is no dipole correction. Each material's crystal and surface energy, and an insulator's band edges, were calculated once beforehand, and aren't among this design's timed runs.", "check_against_measurements": {"summary": "The work of adhesion was compared with published wetting, mostly read at second hand (Harding 1970, Ogino 1973, Li 1992, Gladkikh 2015, and others). Nearly all is of liquid drops, whose works were divided by 0.78, the median ratio of the liquids' measured tensions to the calculated surface energies. On 46 pairs, changes were 0.73 J/m² off, against 0.84 for predicting none, but changes of substrate alone were no better than predicting none, and Fe, Co and Ni on silica came out about 1 J/m² too low. So the least change is supported only for a change of metal. A single contact angle, fitted to all pairs, does better, at 0.60. Pairs that reacted in the laboratory were left out, though some are allowed here, such as Ti on MgO. The angle was not scored, and the height and the barrier are unchecked. Three pairs that were found later, on Y₂O₃ and BaTiO₃, were missed by 0.4 to 0.6 J/m², and leave those figures nearly as they are. Only 16 of the listed crystals were compared, so the rest are unchecked, as are films of Sb, Bi and compounds.", "properties": {"work of adhesion": {"bar": "missed, with an error in a change of 0.73 J/m² where at most 0.45 was allowed, and 73% of signs right where 80% were needed", "least_change_taken_as_resolved": "0.8 J/m²"}}, "failed": {"a work of adhesion's change between two substrates": "an error in a change of 0.68 J/m², against a bar of 0.45 and 0.60 for predicting no change"}}, "known_limit": "The work to part is the strained film's, while the metal's surface energy is the unstrained one. The contact angle, the cap on the work of adhesion and any interface energy therefore mix the two, and may be biased where the strain changes the film's area by over 5%, as it does in this cell. The size of that bias wasn't calculated.", "warnings": ["A barrier below about 1 eV may be no barrier at all, since r²SCAN's Fermi level stops near its own conduction edge, which lies up to 0.8 eV below HSE06's.", "The pair was screened for reactions by a potential with no spin, which can miss this metal's.", "There is no Hubbard U, and no spin unless the metal is a magnet, so electrons that pass to the oxide's cations are poorly described."], "work_of_adhesion_J_per_m2": 1.29, "work_to_part_J_per_m2": 1.29, "work_to_part_before_sides_relax_J_per_m2": 2.07, "work_to_part_by_PET_MAD_J_per_m2": 1.41, "given_back_as_sides_relax_J_per_m2": {"film": 0.11, "ceramic": 0.67}, "contact_angle_degrees": 120, "metal_surface_energy_J_per_m2": 2.55, "ceramic_surface_energy_mean_of_both_faces_J_per_m2": 1.37, "first_layer_above_highest_ceramic_atom_angstrom": 1.46, "first_layer_to_nearest_ceramic_atom": {"Co–O": {"least_angstrom": 1.9, "mean_angstrom": 2.37, "film_atoms": 22, "film_atoms_near_the_least": 14, "near_means_within_angstrom": 0.35}, "Co–Ca": {"least_angstrom": 2.87, "mean_angstrom": 3.36, "film_atoms": 22, "film_atoms_near_the_least": 7, "near_means_within_angstrom": 0.35}, "Co–Ti": {"least_angstrom": 2.69, "mean_angstrom": 3.24, "film_atoms": 22, "film_atoms_near_the_least": 9, "near_means_within_angstrom": 0.35}}, "in_the_top_angstrom_of_a_cell_of_the_bare_face": "4 O, 1 Ca and 2 Ti", "area_angstrom2": 122.1, "film_principal_strains": [0.0592, -0.0038], "angle_as_laid_between_film_shortest_in_plane_bond_and_face_shortest_repeat_degrees": 15.9, "k_mesh": [3, 2, 1], "electron_barrier_with_HSE06_edges_eV": 0.2, "ceramic_HSE06_gap_on_its_mesh_eV": 3.94, "barrier_range_over_the_middle_atoms_eV": 0.74, "barrier_definition": "The bulk's HSE06 conduction edge, lined up on the electrostatic potential at the slab's middle atoms, less the slab's r²SCAN+rVV10 Fermi level. The range is the span of those atoms' line-ups. That span is between single sites of a thin, relaxed slab, and isn't the mean's error. In 173 test designs the innermost atoms alone moved the mean by at most about 0.25 eV.", "bulk_HSE06_and_r2SCAN_edges_seconds_on_16_CPUs": 83, "crystals": ["CaTiO₃ is indexed in Pnma, with a = 5.435 Å, b = 7.608 Å, c = 5.350 Å, as DFT relaxed it. It started from the Crystallography Open Database's entry 1567488, which PET-MAD relaxed first."], "structure_relaxed_by_PET_MAD": {"cell_angstrom": [[-7.608, 5.35, 0.0], [-7.608, -10.701, 0.0], [0.0, 0.0, 28.405]], "elements": ["O", "O", "O", "O", "O", "O", "Ca", "Ca", "Ca", "O", "O", "O", "Ti", "Ti", "Ti", "Ti", "Ti", "Ti", "O", "O", "O", "Ca", "Ca", "Ca", "O", "O", "O", "O", "O", "O", "O", "O", "O", "O", "O", "O", "Ca", "Ca", "Ca", "O", "O", "O", "Ti", "Ti", "Ti", "Ti", "Ti", "Ti", "O", "O", "O", "Ca", "Ca", "Ca", "O", "O", "O", "O", "O", "O", "O", "O", "O", "O", "O", "O", "Ca", "Ca", "Ca", "O", "O", "O", "Ti", "Ti", "Ti", "Ti", "Ti", "Ti", "O", "O", "O", "Ca", "Ca", "Ca", "O", "O", "O", "O", "O", "O", "O", "O", "O", "O", "O", "O", "Ca", "Ca", "Ca", "O", "O", "O", "Ti", "Ti", "Ti", "Ti", "Ti", "Ti", "O", "O", "O", "Ca", "Ca", "Ca", "O", "O", "O", "O", "O", "O", "Co", "Co", "Co", "Co", "Co", "Co", "Co", "Co", "Co", "Co", "Co", "Co", "Co", "Co", "Co", "Co", "Co", "Co", "Co", "Co", "Co", "Co", "Co", "Co", "Co", "Co", "Co", "Co", "Co", "Co", "Co", "Co", "Co", "Co", "Co", "Co", "Co", "Co", "Co", "Co", "Co", "Co", "Co", "Co", "Co", "Co", "Co", "Co", "Co", "Co", "Co", "Co", "Co", "Co", "Co", "Co", "Co", "Co", "Co", "Co", "Co", "Co", "Co", "Co", "Co", "Co", "Co", "Co", "Co", "Co", "Co", "Co", "Co", "Co", "Co", "Co", "Co", "Co", "Co", "Co", "Co", "Co", "Co", "Co", "Co", "Co", "Co", "Co"], "positions_angstrom": [[-11.515, -3.624, 5.5], [-3.908, 1.726, 5.5], [-3.908, -3.624, 5.5], [-7.503, -8.975, 5.5], [-7.503, 1.726, 5.5], [-7.503, -3.624, 5.5], [-9.509, -2.67, 6.242], [-9.509, -8.02, 6.242], [-1.901, -2.67, 6.242], [-5.705, -5.714, 6.15], [-13.313, -5.714, 6.15], [-5.705, -0.363, 6.15], [-7.523, -5.093, 6.456], [-7.523, -10.444, 6.456], [-7.523, 0.257, 6.456], [-11.495, -5.093, 6.456], [-3.887, 0.257, 6.456], [-3.887, -5.093, 6.456], [-9.509, -5.229, 6.401], [-1.902, 0.121, 6.401], [-9.509, 0.121, 6.401], [-5.705, -7.927, 6.592], [-5.705, 2.774, 6.592], [-5.705, -2.576, 6.592], [-11.18, -1.61, 7.515], [-11.18, -6.961, 7.515], [-3.572, -1.61, 7.515], [-7.838, -1.61, 7.515], [-7.838, -6.961, 7.515], [-7.838, 3.74, 7.515], [-11.704, -4.29, 8.074], [-4.096, 1.06, 8.074], [-4.096, -4.29, 8.074], [-7.314, -9.641, 8.074], [-7.314, 1.06, 8.074], [-7.314, -4.29, 8.074], [-9.51, -0.012, 8.905], [-9.51, -5.363, 8.905], [-1.902, -0.012, 8.905], [-5.706, -7.611, 9.055], [-5.706, 3.09, 9.055], [-5.706, -2.26, 9.055], [-7.613, -2.542, 9.106], [-7.613, -7.893, 9.106], [-7.613, 2.808, 9.106], [-11.406, -2.542, 9.106], [-11.406, -7.893, 9.106], [-3.799, -2.542, 9.106], [-9.509, -3.068, 9.19], [-9.509, -8.418, 9.19], [-9.509, 2.283, 9.19], [-13.313, -5.256, 9.478], [-5.706, 0.095, 9.478], [-5.706, -5.256, 9.478], [-11.104, -1.117, 10.292], [-11.104, -6.468, 10.292], [-3.496, -1.117, 10.292], [-7.916, -1.117, 10.292], [-7.916, -6.468, 10.292], [-7.916, 4.233, 10.292], [-11.722, -3.804, 10.799], [-4.073, 1.566, 10.752], [-4.107, -3.79, 10.784], [-7.268, -9.165, 10.766], [-7.348, 1.562, 10.784], [-7.32, -3.79, 10.77], [-9.525, -2.589, 11.705], [-9.518, -7.952, 11.574], [-1.89, -2.631, 11.606], [-5.72, -5.716, 11.86], [-13.291, -5.78, 11.896], [-5.702, -0.291, 11.896], [-7.62, -5.266, 11.905], [-7.62, -10.612, 11.887], [-7.652, 0.006, 11.89], [-11.396, -5.278, 11.872], [-3.75, -0.002, 11.894], [-3.817, -5.24, 11.931], [-9.522, -4.941, 11.969], [-1.868, 0.428, 11.936], [-9.534, 0.37, 11.986], [-13.337, -2.674, 12.102], [-5.696, 2.609, 12.006], [-5.708, -2.644, 12.08], [-11.293, -1.54, 13.114], [-10.97, -6.899, 13.147], [-3.48, -1.55, 12.937], [-7.875, -1.495, 13.036], [-7.867, -6.999, 12.965], [-7.955, 3.806, 13.111], [-11.661, -4.25, 13.522], [-3.922, 1.155, 13.517], [-3.979, -4.236, 13.549], [-7.394, -9.6, 13.5], [-7.485, 1.114, 13.574], [-7.389, -4.237, 13.492], [-9.509, -0.024, 14.382], [-9.557, -5.313, 14.349], [-1.879, -0.05, 14.33], [-5.732, -7.935, 14.848], [-5.678, 2.939, 14.352], [-5.73, -2.36, 14.342], [-7.584, -2.696, 14.757], [-7.662, -7.956, 14.667], [-7.639, 2.669, 14.607], [-11.34, -2.701, 14.661], [-11.421, -8.015, 14.617], [-3.862, -2.614, 14.813], [-9.496, -2.958, 14.483], [-9.456, -8.548, 15.2], [-9.524, 2.38, 14.965], [-13.322, -5.437, 14.514], [-5.706, -0.068, 14.499], [-5.711, -5.443, 14.54], [-11.338, -1.0, 15.82], [-11.361, -6.323, 15.788], [-3.716, -0.847, 15.341], [-7.689, -0.978, 15.758], [-7.762, -6.224, 15.324], [-7.647, 4.372, 15.829], [-16.926, 1.117, 17.211], [-14.546, 1.519, 17.112], [-17.687, -1.314, 17.209], [-15.244, -0.918, 17.128], [-12.733, -0.442, 17.207], [-20.755, -4.237, 17.217], [-18.409, -3.871, 17.143], [-16.064, -3.351, 17.0], [-13.509, -2.961, 16.856], [-11.096, -2.371, 17.126], [-23.815, -7.302, 17.148], [-21.472, -6.798, 17.15], [-19.055, -6.301, 17.141], [-16.56, -5.853, 17.192], [-14.257, -5.311, 17.16], [-19.324, 0.557, 17.017], [-19.746, -8.745, 17.119], [-17.287, -8.402, 16.921], [-14.872, -7.725, 17.096], [-20.003, -1.953, 17.116], [-18.029, -10.68, 17.172], [-23.117, -4.826, 17.032], [-18.039, 0.053, 19.035], [-15.588, 0.476, 19.003], [-18.7, -2.458, 19.041], [-16.269, -1.95, 18.977], [-13.854, -1.487, 18.965], [-21.839, -5.34, 19.019], [-19.386, -4.868, 18.991], [-16.975, -4.402, 19.008], [-14.585, -3.805, 18.891], [-12.164, -3.422, 18.925], [-17.351, 2.49, 19.012], [-22.516, -7.812, 19.05], [-20.104, -7.294, 18.984], [-17.671, -6.852, 18.975], [-15.256, -6.315, 19.09], [-20.451, -0.421, 19.0], [-20.794, -9.747, 19.018], [-18.342, -9.211, 18.967], [-15.924, -8.78, 18.937], [-21.145, -2.847, 19.001], [-11.442, -0.967, 19.103], [-24.245, -5.777, 19.014], [-16.97, 1.009, 20.901], [-14.549, 1.495, 20.901], [-17.661, -1.423, 20.901], [-15.24, -0.937, 20.901], [-12.82, -0.45, 20.901], [-20.773, -4.342, 20.901], [-18.353, -3.855, 20.901], [-15.932, -3.369, 20.901], [-13.511, -2.882, 20.901], [-11.091, -2.396, 20.901], [-23.886, -7.26, 20.901], [-21.465, -6.774, 20.901], [-19.044, -6.287, 20.901], [-16.624, -5.801, 20.901], [-14.203, -5.314, 20.901], [-19.39, 0.522, 20.901], [-19.736, -8.719, 20.901], [-17.315, -8.233, 20.901], [-14.895, -7.747, 20.901], [-20.082, -1.91, 20.901], [-18.007, -10.665, 20.901], [-23.194, -4.828, 20.901], [-18.007, 0.036, 22.905], [-15.586, 0.522, 22.905], [-18.699, -2.396, 22.905], [-16.278, -1.91, 22.905], [-13.857, -1.423, 22.905], [-21.811, -5.314, 22.905], [-19.39, -4.828, 22.905], [-16.97, -4.342, 22.905], [-14.549, -3.855, 22.905], [-12.128, -3.369, 22.905], [-17.315, 2.468, 22.905], [-22.502, -7.747, 22.905], [-20.082, -7.26, 22.905], [-17.661, -6.774, 22.905], [-15.24, -6.287, 22.905], [-20.428, -0.45, 22.905], [-20.773, -9.692, 22.905], [-18.353, -9.206, 22.905], [-15.932, -8.719, 22.905], [-21.119, -2.882, 22.905], [-11.437, -0.937, 22.905], [-24.232, -5.801, 22.905]]}, "structure_relaxed_by_DFT": {"cell_angstrom": [[-7.608, 5.35, 0.0], [-7.608, -10.701, 0.0], [0.0, 0.0, 28.405]], "elements": ["O", "O", "O", "O", "O", "O", "Ca", "Ca", "Ca", "O", "O", "O", "Ti", "Ti", "Ti", "Ti", "Ti", "Ti", "O", "O", "O", "Ca", "Ca", "Ca", "O", "O", "O", "O", "O", "O", "O", "O", "O", "O", "O", "O", "Ca", "Ca", "Ca", "O", "O", "O", "Ti", "Ti", "Ti", "Ti", "Ti", "Ti", "O", "O", "O", "Ca", "Ca", "Ca", "O", "O", "O", "O", "O", "O", "O", "O", "O", "O", "O", "O", "Ca", "Ca", "Ca", "O", "O", "O", "Ti", "Ti", "Ti", "Ti", "Ti", "Ti", "O", "O", "O", "Ca", "Ca", "Ca", "O", "O", "O", "O", "O", "O", "O", "O", "O", "O", "O", "O", "Ca", "Ca", "Ca", "O", "O", "O", "Ti", "Ti", "Ti", "Ti", "Ti", "Ti", "O", "O", "O", "Ca", "Ca", "Ca", "O", "O", "O", "O", "O", "O", "Co", "Co", "Co", "Co", "Co", "Co", "Co", "Co", "Co", "Co", "Co", "Co", "Co", "Co", "Co", "Co", "Co", "Co", "Co", "Co", "Co", "Co", "Co", "Co", "Co", "Co", "Co", "Co", "Co", "Co", "Co", "Co", "Co", "Co", "Co", "Co", "Co", "Co", "Co", "Co", "Co", "Co", "Co", "Co", "Co", "Co", "Co", "Co", "Co", "Co", "Co", "Co", "Co", "Co", "Co", "Co", "Co", "Co", "Co", "Co", "Co", "Co", "Co", "Co", "Co", "Co", "Co", "Co", "Co", "Co", "Co", "Co", "Co", "Co", "Co", "Co", "Co", "Co", "Co", "Co", "Co", "Co", "Co", "Co", "Co", "Co", "Co", "Co"], "positions_angstrom": [[-11.515, -3.624, 5.5], [-3.908, 1.726, 5.5], [-3.908, -3.624, 5.5], [-7.503, -8.975, 5.5], [-7.503, 1.726, 5.5], [-7.503, -3.624, 5.5], [-9.509, -2.67, 6.242], [-9.509, -8.02, 6.242], [-1.901, -2.67, 6.242], [-5.705, -5.714, 6.15], [-13.313, -5.714, 6.15], [-5.705, -0.363, 6.15], [-7.523, -5.093, 6.456], [-7.523, -10.444, 6.456], [-7.523, 0.257, 6.456], [-11.495, -5.093, 6.456], [-3.887, 0.257, 6.456], [-3.887, -5.093, 6.456], [-9.509, -5.229, 6.401], [-1.902, 0.121, 6.401], [-9.509, 0.121, 6.401], [-5.705, -7.927, 6.592], [-5.705, 2.774, 6.592], [-5.705, -2.576, 6.592], [-11.18, -1.61, 7.515], [-11.18, -6.961, 7.515], [-3.572, -1.61, 7.515], [-7.838, -1.61, 7.515], [-7.838, -6.961, 7.515], [-7.838, 3.74, 7.515], [-11.704, -4.29, 8.074], [-4.096, 1.06, 8.074], [-4.096, -4.29, 8.074], [-7.314, -9.641, 8.074], [-7.314, 1.06, 8.074], [-7.314, -4.29, 8.074], [-9.51, -0.012, 8.905], [-9.51, -5.363, 8.905], [-1.902, -0.012, 8.905], [-5.706, -7.611, 9.055], [-5.706, 3.09, 9.055], [-5.706, -2.26, 9.055], [-7.613, -2.542, 9.106], [-7.613, -7.893, 9.106], [-7.613, 2.808, 9.106], [-11.406, -2.542, 9.106], [-11.406, -7.893, 9.106], [-3.799, -2.542, 9.106], [-9.509, -3.068, 9.19], [-9.509, -8.418, 9.19], [-9.509, 2.283, 9.19], [-13.313, -5.256, 9.478], [-5.706, 0.095, 9.478], [-5.706, -5.256, 9.478], [-11.104, -1.117, 10.292], [-11.104, -6.468, 10.292], [-3.496, -1.117, 10.292], [-7.916, -1.117, 10.292], [-7.916, -6.468, 10.292], [-7.916, 4.233, 10.292], [-11.73, -3.783, 10.776], [-4.094, 1.559, 10.731], [-4.116, -3.785, 10.762], [-7.279, -9.149, 10.756], [-7.329, 1.57, 10.771], [-7.294, -3.79, 10.757], [-9.543, -2.581, 11.603], [-9.508, -7.966, 11.568], [-1.916, -2.588, 11.598], [-5.705, -5.736, 11.864], [-13.298, -5.767, 11.865], [-5.734, -0.33, 11.885], [-7.613, -5.256, 11.907], [-7.615, -10.599, 11.894], [-7.64, 0.088, 11.884], [-11.403, -5.251, 11.871], [-3.776, 0.014, 11.925], [-3.818, -5.22, 11.929], [-9.516, -4.918, 11.953], [-1.882, 0.417, 11.94], [-9.531, 0.419, 11.965], [-13.352, -2.68, 12.135], [-5.669, 2.634, 12.033], [-5.667, -2.655, 12.114], [-11.16, -1.544, 13.077], [-11.018, -6.907, 13.051], [-3.513, -1.565, 12.934], [-7.965, -1.56, 12.983], [-7.89, -6.98, 12.949], [-7.946, 3.79, 13.068], [-11.663, -4.265, 13.511], [-3.989, 1.136, 13.493], [-4.028, -4.234, 13.541], [-7.378, -9.619, 13.498], [-7.465, 1.08, 13.565], [-7.363, -4.238, 13.492], [-9.571, 0.053, 14.386], [-9.557, -5.342, 14.336], [-1.848, -0.037, 14.338], [-5.716, -7.846, 14.636], [-5.685, 2.924, 14.389], [-5.764, -2.326, 14.43], [-7.672, -2.545, 14.53], [-7.666, -7.91, 14.637], [-7.648, 2.719, 14.579], [-11.357, -2.638, 14.593], [-11.355, -7.958, 14.54], [-3.847, -2.568, 14.828], [-9.518, -3.086, 14.663], [-9.501, -8.483, 14.92], [-9.525, 2.381, 14.916], [-13.328, -5.446, 14.56], [-5.694, -0.013, 14.615], [-5.714, -5.436, 14.596], [-11.265, -1.102, 15.803], [-11.324, -6.387, 15.703], [-3.673, -0.841, 15.369], [-7.859, -1.016, 15.644], [-7.774, -6.238, 15.353], [-7.653, 4.277, 15.801], [-16.883, 1.012, 17.393], [-14.437, 1.327, 17.362], [-17.651, -1.511, 17.311], [-15.221, -1.025, 17.238], [-12.726, -0.612, 17.356], [-20.739, -4.351, 17.415], [-18.314, -4.036, 17.338], [-15.984, -3.476, 17.271], [-13.495, -3.068, 17.06], [-11.053, -2.538, 17.288], [-23.784, -7.372, 17.275], [-21.405, -6.956, 17.341], [-19.017, -6.408, 17.248], [-16.553, -5.999, 17.338], [-14.204, -5.379, 17.303], [-19.276, 0.378, 17.159], [-19.707, -8.873, 17.26], [-17.269, -8.492, 17.032], [-14.816, -7.886, 17.25], [-20.0, -2.045, 17.19], [-17.975, -10.776, 17.332], [-23.019, -5.0, 17.134], [-18.028, -0.145, 19.192], [-15.592, 0.273, 19.212], [-18.736, -2.613, 19.178], [-16.305, -2.103, 19.191], [-13.881, -1.684, 19.127], [-21.843, -5.526, 19.205], [-19.399, -5.079, 19.218], [-16.978, -4.589, 19.208], [-14.585, -4.046, 19.182], [-12.186, -3.599, 19.116], [-17.35, 2.298, 19.242], [-22.536, -7.976, 19.216], [-20.096, -7.473, 19.203], [-17.678, -7.06, 19.122], [-15.249, -6.502, 19.238], [-20.441, -0.665, 19.142], [-20.771, -9.946, 19.238], [-18.368, -9.414, 19.196], [-15.973, -8.942, 19.087], [-21.155, -3.047, 19.259], [-11.433, -1.161, 19.254], [-24.232, -5.999, 19.176], [-16.868, 0.934, 21.197], [-14.448, 1.42, 21.197], [-17.56, -1.498, 21.197], [-15.139, -1.012, 21.197], [-12.719, -0.525, 21.197], [-20.672, -4.416, 21.197], [-18.252, -3.93, 21.197], [-15.831, -3.444, 21.197], [-13.41, -2.957, 21.197], [-10.99, -2.471, 21.197], [-23.784, -7.335, 21.197], [-21.364, -6.848, 21.197], [-18.943, -6.362, 21.197], [-16.523, -5.876, 21.197], [-14.102, -5.389, 21.197], [-19.289, 0.448, 21.197], [-19.635, -8.794, 21.197], [-17.214, -8.308, 21.197], [-14.794, -7.821, 21.197], [-19.981, -1.984, 21.197], [-17.906, -10.74, 21.197], [-23.093, -4.903, 21.197], [-17.906, -0.039, 23.201], [-15.485, 0.448, 23.201], [-18.598, -2.471, 23.201], [-16.177, -1.984, 23.201], [-13.756, -1.498, 23.201], [-21.71, -5.389, 23.201], [-19.289, -4.903, 23.201], [-16.868, -4.416, 23.201], [-14.448, -3.93, 23.201], [-12.027, -3.444, 23.201], [-17.214, 2.393, 23.201], [-22.401, -7.821, 23.201], [-19.981, -7.335, 23.201], [-17.56, -6.848, 23.201], [-15.139, -6.362, 23.201], [-20.326, -0.525, 23.201], [-20.672, -9.767, 23.201], [-18.252, -9.28, 23.201], [-15.831, -8.794, 23.201], [-21.018, -2.957, 23.201], [-11.336, -1.012, 23.201], [-24.13, -5.876, 23.201]]}, "notes_on_the_results": {"warnings": ["The ceramic's top, from which the height is taken, is at its highest O, and 0.25 Å above the bare face's. Of the atoms in its outer 1 Å, 3 of 12 O have risen by 0.15 to 0.26 Å, 1 of 6 Ti has risen by 0.25 Å, 5 of 12 O have sunk by 0.18 to 0.22 Å and 3 of 3 Ca have sunk by 0.19 to 0.25 Å. The rest have kept their heights within 0.1 Å."]}, "run_times": ["search of a film's placings with PET-MAD (208 atoms): 291 s on 16 vCPUs (Intel Xeon).", "r²SCAN+rVV10 relaxation of a slab, 3 runs (208 atoms): 365 to 4,927 s each on 60 vCPUs (Intel Xeon).", "r²SCAN+rVV10 relaxation of a slab, 4 runs (88 to 120 atoms): 137 to 1,953 s each on 16 vCPUs (AMD EPYC, Intel Xeon).", "r²SCAN+rVV10 levels of a slab (208 atoms): 324 s on 60 vCPUs (Intel Xeon)."]}